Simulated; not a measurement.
{"film": "amorphous HfO₂", "guest": "Be", "method": "Plane-wave PAW DFT in our DFT code, at Γ, in fixed periodic cells with one added atom of the guest. Many starts were proposed by a learned potential, and r²SCAN found every structure here, with a cutoff of 330 eV, coarse grids and a held total spin. Energies are single points at those structures, with a free spin and the program's search for lower electronic states, in r²SCAN, r²SCAN+rVV10 and PBEsol at 570 eV, and in HSE06 and DD-PBE0 at 510 eV. (The cutoffs are smooth, and the program's warnings quote their upper ends, 10% higher.) Another method may prefer another site, spin or path than r²SCAN's. DD-PBE0 is PBE0 with 1/ε∞ of exact exchange, here 0.23. A full shell with a wide gap was tested for a magnetic state only in r²SCAN. There is no spin–orbit coupling, and no thermal or zero-point term. A cell's highest filled and lowest empty Kohn–Sham levels are given where they lie at the guest, shifted for its images, which can put them outside the gap.", "cells": "The film is modelled by 6 periodic cells, with no surface, which were chosen from 12 for a low energy and a wide gap. First the learned potential PET-MAD-S 1.6 quenched them from the melt at a median rate of about 70 K/ps, with springs to keep hot anions from pairing. r²SCAN, in an earlier build of our DFT code, then aged each by keeping whichever of over 100 local disturbances lowered it, and r²SCAN+rVV10 relaxed it to zero stress. This record uses 4 of them.", "check_against_measurements": "We found no measured energy of solution or charge level to check these against. Ten ions' bonds in silica, two silicate glasses and As₂Se₃ were a mean of 3.7% from those in X-ray absorption, and mostly too long, which missed our mark of 3%. The measured ions have compensating charges nearby, which these lack, and six are in a glass of another composition.", "known_errors": "Cells scatter by a median 0.14 eV, and in 10 trials another seed's first search moved the stablest energy by a mean of 0.15 eV (each about 6% of a typical one), and at worst by 0.65 eV. In cells four times as large, 9 energies at charge +1 moved by a mean of 0.02 eV (about 1%), 16 at +2 by 0.10 eV (2%), and 10 at higher charges by 0.25 eV (5%), and at worst by 0.53 eV. About a tenth of charged sites have a potential that is centred away from the guest, and can be further off. VASP's r²SCAN, at the same structures, differed from 21 energies of solution by a mean of 0.04 eV (1.5%). A search twice as hard found a site over 0.1 eV lower for 16 of 81 charges, and ended that much higher for 3. Real films have rarer and deeper sites, and other defects, than a few small cells do, and their density may differ.", "film_alone": {"atoms_in_a_cell": {"Hf": 36, "O": 72}, "density_g_per_cm3": 9.71, "r²SCAN_permittivity_at_Γ_as_a_median_of_three_cells": {"static": 19.0, "optical": 4.43}, "gap_at_Γ_eV": {"r²SCAN": 4.46, "r²SCAN+rVV10": 4.43, "PBEsol": 3.91, "HSE06": 5.57, "DD-PBE0": 6.14}}, "definitions": "An energy of solution is that of moving one atom from its own crystal (hcp Be, relaxed in each semilocal method on a dense mesh), or from the vacuum, to the lowest site found in a cell. Any electrons go to or from the middle of that method's gap. A real contact sets another Fermi level, and each eV higher adds the charge × 1 eV, so a negative energy needn't mean that the metal dissolves. A charge is the whole cell's, and needn't be the guest's oxidation state. Its images are corrected by Kumagai and Oba's scheme. Charges from 0 to +2 were tried. A learned potential relaxed over 100 starts in a cell, in its voids and its bonds, and at each charge r²SCAN relaxed the lowest few and some others. In cell 1 r²SCAN also started from low sites found there for Cu, Ge and Zn. In cell 2 r²SCAN also started from low sites found there for Os, Cu and Ge. In cell 3 r²SCAN also started from low sites found there for Ga, Ge and Cu. In cell 4 r²SCAN also started from low sites found there for Zn, Fe and Cu. The guest replaces no atom, so a slow reaction with the film could end lower. A charge has values only if r²SCAN leaves no loose electron, hole or spin in the film in at least half of the cells, though the film's own bonds may take up or give a pair of electrons. A level under 0 or over the gap lies in a band. Two of the film's atoms count as bonded up to 0.33 Å over their covalent radii's sum, unless both are Si, Ge, B or P and they share two or more N, O or C neighbours. A bond is listed as broken or made only if their distance also changes by over 0.5 Å, and a metal's contacts with metals, Si or Ge aren't listed.", "stablest_charge_at_mid-gap": {"r²SCAN": "+2", "r²SCAN+rVV10": "+2", "PBEsol": "+2", "HSE06": "+2", "DD-PBE0": "+2"}, "its_mean_energy_of_solution_eV": {"from_its_crystal": {"r²SCAN": -3.19, "r²SCAN+rVV10": -3.3, "PBEsol": -3.03}, "from_the_free_atom": {"r²SCAN": -6.99, "r²SCAN+rVV10": -7.18, "PBEsol": -7.01, "HSE06": -7.25, "DD-PBE0": -7.22}}, "methods_agree_on": {"the_sign_from_its_crystal": true, "the_sign_from_the_free_atom": true}, "by_charge": {"+2": {"mean_from_its_crystal_eV": {"r²SCAN": -3.19, "r²SCAN+rVV10": -3.3, "PBEsol": -3.03}, "mean_from_the_free_atom_eV": {"r²SCAN": -6.99, "r²SCAN+rVV10": -7.18, "PBEsol": -7.01, "HSE06": -7.25, "DD-PBE0": -7.22}, "r²SCAN_lowest_sites": {"cell 1": {"from_its_crystal_eV": -2.85, "charge_correction_in_that_eV": 0.44, "film's_bonds_changed": {"broken": {"Hf–O": 1}, "made": {"Hf–O": 1}}, "neighbours_Å": "O 1.58, O 1.62, O 1.66, O 1.71", "guest's_Bader_charge_e": 1.76, "cell's_moment_μB": 0, "atoms_within_3.6_Å_of_the_guest_xyz": "O -0.77 -1.16 0.76; O 1.31 0.55 0.78; O 0.77 -0.72 -1.29; O -0.82 1.45 -0.36; Hf 2.29 0.85 -1.35; Hf 0.58 2.62 1.07; Hf 0.35 -1.71 2.34; O 1.82 -2.27 0.84; Hf -0.30 -0.58 -3.07; O 0.60 1.31 -2.79; Hf -2.38 -2.10 0.00; O -3.16 -0.23 0.38; O -1.16 2.13 2.12; O -1.66 -1.90 -2.03; Hf -2.62 1.79 0.75; O 1.75 2.73 -0.62; Hf 3.04 -0.66 1.26; Hf 1.86 -2.58 -1.27; O -0.62 -0.18 3.36; O 3.36 -1.00 -0.77"}, "cell 2": {"from_its_crystal_eV": -3.85, "charge_correction_in_that_eV": 0.38, "film's_bonds_changed": {"broken": {"Hf–O": 24}, "made": {"Hf–O": 25}}, "neighbours_Å": "O 1.60, O 1.63, O 1.67, O 1.68", "guest's_Bader_charge_e": 1.76, "cell's_moment_μB": 0, "atoms_within_3.6_Å_of_the_guest_xyz": "O -0.64 1.26 -0.76; O -1.13 -1.13 -0.33; O -0.02 0.10 1.66; O 1.63 -0.34 -0.24; Hf 2.04 0.03 1.88; Hf -2.22 -0.77 1.55; O 0.93 0.62 -2.71; O 2.16 2.09 0.55; Hf -2.16 2.33 0.05; Hf -2.58 -0.58 -1.78; O -3.15 0.50 -0.15; O 0.40 -2.89 -1.31; Hf 2.40 1.48 -1.52; Hf 2.24 -1.95 -1.37; O -2.18 1.39 2.02; O -1.32 -2.65 1.86; Hf -0.50 2.05 -2.86; Hf -1.48 -3.22 -0.37"}, "cell 3": {"from_its_crystal_eV": -2.56, "charge_correction_in_that_eV": 0.31, "film's_bonds_changed": {"broken": {"Hf–O": 2}, "made": {"Hf–O": 1}}, "neighbours_Å": "O 1.60, O 1.63, O 1.69, O 1.74", "guest's_Bader_charge_e": 1.76, "cell's_moment_μB": 0, "atoms_within_3.6_Å_of_the_guest_xyz": "O -0.82 1.31 -0.40; O -0.90 -1.35 -0.19; O 1.66 0.16 -0.30; O -0.03 0.23 1.72; Hf 2.02 0.87 1.57; Hf -1.14 2.13 1.51; O -0.88 -0.28 -2.76; Hf -2.68 -0.95 0.69; O 1.74 -1.78 1.62; O 1.06 2.59 1.27; Hf -0.88 1.87 -2.36; O -2.82 0.94 1.49; Hf -1.20 -2.32 -2.08; Hf -0.05 -1.26 3.17; O 1.10 1.95 -2.65; O 2.36 -1.42 -2.12; Hf 3.17 -1.51 -0.18"}, "cell 4": {"from_its_crystal_eV": -3.51, "charge_correction_in_that_eV": 0.22, "film's_bonds_changed": {"broken": {"Hf–O": 8}, "made": {"Hf–O": 9}}, "neighbours_Å": "O 1.51, O 1.55, O 1.64", "guest's_Bader_charge_e": 1.75, "cell's_moment_μB": 0, "atoms_within_3.6_Å_of_the_guest_xyz": "O -1.22 0.82 0.32; O 1.39 0.44 -0.52; O -0.32 -1.59 -0.23; Hf 1.17 -1.65 -1.66; O -0.35 -0.78 2.52; O -0.08 -0.30 -2.82; Hf -2.21 -0.03 2.03; Hf 0.12 -2.58 1.80; Hf 1.47 2.78 -0.69; O -3.06 -0.99 0.24; O 1.98 -2.23 1.24; Hf -3.05 0.87 -0.74; O 1.02 2.95 1.36; O -0.12 2.83 -1.94"}}}}, "charges_with_no_value": {"0": "In r²SCAN an electron lies in the film, away from the guest, in most or all of the cells.", "+1": "In r²SCAN an electron lies in the film, away from the guest, in most or all of the cells."}, "run_times": ["the guest's starting places, by geometry alone, 4 runs: 5 to 6 s each on 4 vCPUs (AMD EPYC 9755).", "relaxations with a learned potential, and not DFT, 24 runs (109 atoms): 6 to 19 s each on one shared H100.", "relaxations at each charge, in r²SCAN at the searches' cutoff, in our DFT code, 4 runs (109 atoms): 39 to 51 s each on one H100.", "relaxations at each charge, in r²SCAN at the searches' cutoff, in our DFT code, 6 runs (109 atoms): 1 to 732 s each on 4 vCPUs (AMD EPYC 9755).", "single points in r²SCAN, then r²SCAN+rVV10, then PBEsol, with the search for lower states, in our DFT code, 8 runs (108 to 109 atoms): 116 to 217 s each on 8 vCPUs (AMD EPYC, AMD EPYC 9755).", "single points in HSE06, then DD-PBE0, with the search for lower states, in our DFT code, 4 runs (108 atoms): 16 to 25 s each on one H200.", "relaxations of the film with the guest taken out, in r²SCAN at the searches' cutoff, in our DFT code, 5 runs (108 atoms): 87 to 314 s each on 4 vCPUs (AMD EPYC 9755, AMD EPYC 9845).", "single points in HSE06, then DD-PBE0, with the search for lower states, in our DFT code, 4 runs (109 atoms): 17 to 19 s each on one H100.", "single points in r²SCAN, with the search for lower states, in our DFT code, 2 runs (108 atoms): 97 to 110 s each on 8 vCPUs (AMD EPYC 9755).", "the free atom in r²SCAN, in our DFT code (1 atoms): 161 s on 8 vCPUs (AMD EPYC).", "the free atom in r²SCAN+rVV10, in our DFT code (1 atoms): 165 s on 8 vCPUs (AMD EPYC).", "the free atom in PBEsol, in our DFT code (1 atoms): 28 s on 8 vCPUs (AMD EPYC).", "the free atom in HSE06, in our DFT code (1 atoms): 61 s on 8 vCPUs (AMD EPYC).", "the free atom in DD-PBE0, in our DFT code (1 atoms): 38 s on 8 vCPUs (AMD EPYC 9755).", "the guest's own crystal, relaxed in r²SCAN, in our DFT code (2 atoms): 19 s on 8 vCPUs (AMD EPYC).", "the guest's own crystal, relaxed in r²SCAN+rVV10, in our DFT code (2 atoms): 23 s on 8 vCPUs (AMD EPYC).", "the guest's own crystal, relaxed in PBEsol, in our DFT code (2 atoms): 16 s on 8 vCPUs (AMD EPYC)."]}